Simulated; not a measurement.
{"formula": "Ca2AlRuO6", "space_group": "C2/m", "property": "refractive index and optical absorption", "method": {"name": "r²SCAN by independent particles, moved to HSE06's gap, without excitons, local fields, phonons or spin–orbit coupling", "program": "dft", "known_error": "We have no test on magnets, and in our tests on 54 other crystals with direct gaps over 1.2 eV, it missed the refractive index measured below the gap by 3% on average."}, "notes": ["In a magnet one shift for all transitions is crude, and those within an ion's own shell, which colour many such crystals, are missing. Its magnetic order, with its orbitals, has less symmetry than the given structure, and so adds to any difference between polarisations. Domains, or warmth, would average that part out.", "The onsets share the error of HSE06's gap. In our one test on a magnet of a 4d or 5d metal HSE06's gap was about 2 eV wider than the measured one, and in 44 magnetic insulators of 3d metals it missed by 0.7 eV on average.", "The remaining notes are on the crystal's structure and ground state.", "r²SCAN can choose the wrong magnetic order, or give one to a crystal that really has none."], "caution": "The crystal's structure or ground state is in some doubt; see the notes after the results.", "values": {"refractive_index_at_long_wavelengths": 2.36, "electronic_permittivity": 5.56, "refractive_index_at_589_nm": 2.62, "refractive_index_at_589_nm_by_polarisation": {"at 12° from c": 2.59, "at 23° from a": 2.62, "along b": 2.64}, "birefringence_at_long_wavelengths": 0.01, "birefringence_at_589_nm": 0.047, "abbe_number": null, "onset_of_direct_absorption_at_1_per_μm_eV": 2.54, "onset_above_band_gap_eV": 0.02, "onset_of_direct_absorption_at_10_per_μm_eV": 2.59, "direct_absorption_at_589_nm_per_μm": 0, "efficiency_of_an_ideal_solar_cell_0.5_μm_thick_by_direct_absorption_percent": 11.6}, "structure": {"cell": {"a": 9.217, "b": 5.326, "c": 5.368, "beta": 125.58}, "sites": [["Ca", "4i", 0.2506, 0, 0.76], ["Al", "2a", 0, 0, 0], ["Ru", "2d", 0, 0.5, 0.5], ["O", "4i", 0.2467, 0, 0.3251], ["O", "8j", 0.0424, 0.2467, 0.7958]], "relaxed_in": "r²SCAN", "starting_structure": "a calculated one from the Alexandria database"}, "ground_state": {"method": "r²SCAN", "program": "dft", "energy_above_hull_meV_per_atom": 0, "magnetic_order": "antiferromagnetic"}, "notes_on_the_results": {"notes": ["Every transition is moved up by 1.24 eV, which makes the least direct gap 2.54 eV, as in HSE06. The band gap in HSE06 is 2.51 eV, and without phonons nothing is absorbed between the two.", "The transition across r²SCAN's least direct gap is weak: its Kane energy 2|p|²/m is 0.01 eV, as a mean over polarisations. No transition at that point up to 3.0 eV higher has a mean Kane energy of 1 eV. But absorption is strong just above that gap, so the transition across the least direct gap doesn't describe the edge.", "The polarisations' onsets lie close together: their spread, from where one reaches 1 per μm to where all do, is 0.03 eV.", "Up to 10 eV, the mean ε₂, smoothed, has peaks of 8.1 at 3.1 eV, 7.7 at 4.0 eV and 4.0 at 7.3 eV.", "The mean index rises by 0.6419 from 656 to 486 nm, for an Abbe number of 2.5, which doesn't count, since the crystal absorbs at or near those wavelengths.", "Sunlight (AM1.5G) offers 6.0 mA/cm² above the band gap of 2.51 eV, of which a film 500 nm thick on a mirror, with no reflection at its front, absorbs 5.7. With only the radiative loss of a perfect absorber with that gap, a film's efficiency would be 11.6%.", "The remaining notes are on the crystal's structure and ground state.", "In rougher runs, whose k-points may differ, another magnetic order has nearly the lowest one's energy, and a gap in r²SCAN that is about 0.4 eV narrower.", "Without a U, the gap in r²SCAN of a compound with moments on an open d shell can be several times too narrow.", "The ground state leaves out spin–orbit coupling, which is strong on Ru, and can change or remove the moments, and with them the order and any gap."]}, "run_times": {"this_property": ["HSE06 single point with band energies (40 atoms, 16 k-points, bands at 5 k-points, spin-polarised): 1.8 min on 16 vCPUs (AMD EPYC).", "r²SCAN single point with independent-particle optics, 2 runs (40 atoms, 96 k-points, spin-polarised): 65 s (1 k-point for the optics, 109 empty bands) and 52 min (161 empty bands) on 16 vCPUs (AMD EPYC).", "Together these used 15 vCPU-hours."]}}